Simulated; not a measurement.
{"formula": "Sc3Sb2Se", "space_group": "Immm", "property": "surface energy and work function", "of": {"face": "(0 1 0)", "termination": "Sc3Sb2Se, with Sc3Sb2Se at 2.89 Å beneath it as cut"}, "method": {"name": "r²SCAN on a slab", "program": "dft", "known_error": "In our r²SCAN tests, work functions were 0.2 eV too low on average and up to 0.7 (37 faces of 16 crystals), and five elements' mean surface energies within 21% of measurement; compounds' are untested."}, "notes": ["The surface stress is rough: in our test on one face of a metal, it went from 0.8 to 1.9 N/m with the mesh and the thickness.", "The cut breaks 8.1 Sc–Sb (2.89 Å) and 4.0 Sc–Se (2.89 Å) bonds per nm², for the two new faces together.", "The slab is bare and stoichiometric. A learned potential (PET-OMat) chose its cut and starting positions, from which r²SCAN relaxed it. A reconstruction may have been missed, and no other thickness was tried.", "The values leave out spin–orbit coupling."], "structure": {"cell": {"a": 4.049, "b": 5.772, "c": 12.207}, "sites": [["Sc", "2a", 0, 0, 0], ["Sc", "4i", 0, 0, 0.3406], ["Sb", "4j", 0.5, 0, 0.1691], ["Se", "2d", 0.5, 0, 0.5]], "relaxed_in": "r²SCAN", "starting_structure": "a calculated one from the Alexandria database", "slab": {"atoms": 30, "thickness_A": 14.4, "surface_cell": {"a": 4.05, "b": 12.21, "gamma": 90.0}}}, "values": {"surface_energy_J_per_m2": 0.54, "work_function_eV": 3.54, "tensile_surface_stress_averaged_over_directions_N_per_m": 1.4, "outer_atoms_move_out_from_slab_middle_A": {"Sc": -0.19, "Sb": 0.18, "Se": -0.02}}, "ground_state": {"method": "r²SCAN", "program": "dft", "energy_above_hull_meV_per_atom": 20, "magnetic_order": "none"}, "run_times": {"this_property": ["The learned potential PET-OMat, first guess at the structure, which DFT may not use (6 atoms): 8 s on 4 vCPUs (Intel Xeon).", "The learned potential PET-OMat, screening and relaxations of candidate slabs, 3 runs (at most 112 atoms): from 32 s (1 face) to 3.0 min (14 faces) on 16 vCPUs (AMD EPYC), summing to 4.8 min.", "r²SCAN relaxation in a fixed cell, 3 runs (cell with vacuum): from 26 s (30 atoms, 27 k-points, 5 steps) to 83 s (36 atoms, 30 k-points, 5 steps) on 16 vCPUs (AMD EPYC), summing to 2.7 min.", "r²SCAN single point, 2 runs: 67 s (30 atoms, 70 k-points, cell with vacuum) and 82 s (6 atoms, 1,610 k-points) on 4 vCPUs.", "r²SCAN single point, 4 runs: from 46 s (12 atoms, 728 k-points) to 75 s (36 atoms, 56 k-points, cell with vacuum) on 16 vCPUs (AMD EPYC), summing to 3.9 min.", "Together these used 3.2 vCPU-hours.", "These runs were for 3 cuts of its faces together."]}}